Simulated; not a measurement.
{"formula": "Rb2YBiSe4", "space_group": "P2/m", "property": "band gap", "method": {"name": "HSE06, without phonons or spin–orbit coupling, but for the values that name the coupling", "program": "dft", "known_error": "In our tests on 56 compounds of Tl, Pb or Bi, HSE06 without spin–orbit coupling missed the measured gap by 0.5 eV on average, and was usually too wide."}, "notes": ["The change that spin–orbit coupling makes to the gap is from HSE06 made self-consistent with it.", "In our tests on 16 gaps under 4 eV, HSE06 with the coupling was 0.2 eV narrower than measured on average, and it can be 1 eV narrower in an ionic crystal.", "Coordinates of k are in the reciprocal axes of the conventional cell."], "values": {"band_gap_eV": 2.42, "gap_type": "indirect", "valence_top_at": "zone-boundary point k = (0, 0.5, 0.5)", "conduction_bottom_at": "zone-boundary point k = (0, 0, 0.5)", "least_direct_gap_eV": 2.57, "least_direct_gap_at": "zone-boundary point k = (0.5, 0, 0)", "band_gap_with_spin_orbit_eV": 1.91, "least_direct_gap_with_spin_orbit_eV": 2.0}, "structure": {"cell": {"a": 7.389, "b": 4.238, "c": 8.263, "beta": 107.09}, "sites": [["Rb", "1a", 0, 0, 0], ["Rb", "1e", 0.5, 0.5, 0], ["Y", "1f", 0, 0.5, 0.5], ["Bi", "1g", 0.5, 0, 0.5], ["Se", "2m", 0.227, 0, 0.6991], ["Se", "2n", 0.259, 0.5, 0.2973]], "relaxed_in": "r²SCAN+rVV10", "starting_structure": "a calculated one from the Alexandria database"}, "ground_state": {"method": "r²SCAN+rVV10", "program": "dft", "energy_above_hull_meV_per_atom": 0, "band_gap_eV": 2.15, "band_gap_with_spin_orbit_eV": 1.66, "magnetic_order": "none"}, "run_times": {"this_property": ["HSE06 single point with band energies, 2 runs (8 atoms): 10 s (16 k-points, bands at 2 k-points) and 42 s (48 k-points, bands at 6 k-points) on 16 vCPUs.", "HSE06+SOC single point with band energies (8 atoms, 16 k-points, bands at 2 k-points): 58 s on 16 vCPUs (AMD EPYC).", "Together these used 29 vCPU-minutes."]}}